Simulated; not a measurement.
{"formula": "RbInGeTe3", "space_group": "Cmcm", "property": "relaxed structure and formation energy", "method": {"name": "r²SCAN+rVV10", "program": "dft"}, "notes": ["A learned potential took the relaxation's first steps, and DFT finished it. No distortion of lower symmetry was looked for, except any that an order of spins or orbitals brings, so the crystal may be unstable against one.", "The values with spin–orbit coupling rest on a further run, with no atom moved. All the others leave it out.", "The hull is built from a list of measured and predicted phases of these elements, in the same method. Most of those were relaxed by a learned potential and then loosely by DFT, which in a few left the potential's cell as it was.", "A label such as Te1 counts that element's sites, in the structure's order.", "The formation energy is relative to bcc Rb, fcc In, diamond Ge and trigonal Te.", "Our list of phases has no other structure of this formula, so none was compared.", "Without spin–orbit coupling, a narrow gap in r²SCAN+rVV10 of a compound of Sb, Te, Hg or Tl can be too wide as well as too narrow."], "caution": "Some of these results are doubtful; see the notes after them.", "values": {"formation_energy_eV_per_atom": -0.553, "energy_above_hull_meV_per_atom": 67, "cohesive_energy_eV_per_atom": 3.06, "band_gap_eV": 0.67, "gap_is_direct": false, "least_direct_gap_eV": 1.13, "density_g_per_cm3": 5.3, "volume_Å3_per_atom": 34.26, "magnetic_order": "none", "formation_energy_with_spin_orbit_eV_per_atom": -0.548, "band_gap_with_spin_orbit_eV": 0.65, "least_direct_gap_with_spin_orbit_eV": 1.07, "dimensions_of_bonding": 3, "is_polar": false, "nearest_neighbours_Å": {"In–Te": 2.74, "Ge–Te": 3.05, "Rb–Te": 3.71}, "neighbours": {"Rb": "8 Te (2 at 3.71, 4 at 3.81 and 2 at 3.87 Å)", "In": "4 Te (2 at 2.74 and 2 at 2.84 Å) [InTe₄ tetrahedron, angles 104 to 120°]", "Ge": "6 Te (2 at 3.05 and 4 at 3.07 Å) [GeTe₆ octahedron, angles 85 to 95°]", "Te1": "2 In at 2.84 Å, 2 Ge at 3.05 Å and 2 Rb at 3.71 Å", "Te2": "1 In at 2.74 Å, 2 Ge at 3.07 Å and 3 Rb (2 at 3.81 and 1 at 3.87 Å)"}, "shortest_distances_of_other_pairs_Å": {"In–Ge": 3.69}, "lowest_mixture_of_other_formulas": [{"formula": "RbInTe2", "space_group": "I4/mcm", "share_of_atoms": 0.667, "formation_energy_eV_per_atom": -0.895, "structure_is_from": "the Materials Project"}, {"formula": "GeTe", "space_group": "R-3m", "share_of_atoms": 0.333, "formation_energy_eV_per_atom": -0.069, "structure_is_from": "Alexandria"}], "energy_above_that_mixture_meV_per_atom": 67}, "structure": {"cell": {"a": 4.467, "b": 16.128, "c": 11.415}, "sites": [["Rb", "4c", 0, 0.2501, 0.25], ["In", "4c", 0, 0.5425, 0.25], ["Ge", "4a", 0, 0, 0], ["Te", "4c", 0, 0.9339, 0.25], ["Te", "8f", 0, 0.3725, 0.542]], "relaxed_in": "r²SCAN+rVV10", "before_relaxation": {"source": "a calculated one from the Open Quantum Materials Database", "space_group": "Cmcm", "cell": {"a": 4.526, "b": 16.692, "c": 11.552}, "sites": [["Rb", "4c", 0, 0.2501, 0.25], ["In", "4c", 0, 0.541, 0.25], ["Ge", "4a", 0, 0, 0], ["Te", "4c", 0, 0.9349, 0.25], ["Te", "8f", 0, 0.3761, 0.5423]]}}, "notes_on_the_results": {"notes": ["With a gap as narrow as this crystal's, r²SCAN+rVV10 can put the wrong valley lowest, as it does in Ge.", "Through its 4 Te, In shares edges with 4 Ge, and corners with 2 In (In–Te–In 104°). Through its 6 Te, Ge shares edges with 4 In and 2 Ge, and corners with 2 Ge (Ge–Te–Ge 139°). That count leaves out Rb.", "No moments survive from a start with parallel spins.", "The band gap is indirect, from a point near k = (0.24, 0, 0) to the zone-boundary point k = (0, 1, 0). The least direct gap lies at a point near k = (0.2, 0, 0). Here k is in the reciprocal axes of the conventional cell."], "on_the_method": {"known_error": "On compounds with a large volume per atom in our tests, it missed measured formation enthalpies by 0.06 eV per atom and volumes by 1.7% on average. Its competing phases and elements may have used any of our builds. Put on one zero, their energies agreed within 0.13 meV per atom in nine of ten, but about one magnetic run in fifty ended in another state."}}, "run_times": {"relaxation_and_ground_state": ["The learned potential PET-MAD, first guess at the structure, which DFT may not use (12 atoms): 9 s on 4 vCPUs (Intel Xeon).", "r²SCAN+rVV10 single point, 2 runs (12 atoms): 18 s (48 k-points) and 27 s (24 k-points, spin-polarised) on 4 vCPUs (Intel Xeon).", "r²SCAN+rVV10 relaxation, 2 runs (12 atoms): 19 s (120 k-points, 4 steps) and 33 s (81 k-points, 8 steps) on 16 vCPUs (Intel Xeon).", "r²SCAN+rVV10 single point with band energies, 5 runs (12 atoms, 81 k-points): from 8 s (bands at 46 k-points) to 16 s (bands at 15 k-points) on 16 vCPUs (Intel Xeon), summing to 60 s.", "r²SCAN+rVV10+SOC single point with band energies (12 atoms, 48 k-points, bands at 13 k-points): 37 s on 16 vCPUs (Intel Xeon).", "Together these used 43 vCPU-minutes."]}}